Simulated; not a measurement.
{"property": "charge levels of a point defect", "host": "4H-SiC", "formula": "SiC", "space_group": "P6_3mc", "defect": "an interstitial F", "symbol": "F_i", "method": "The defects' values and the gaps are calculated by DFT, and not measured. The main ones are the hybrid HSE06's, with r²SCAN's beside them where those were obtained. The program is the DFT code, a plane-wave PAW code, at 420 eV, with one mean-value k-point in each supercell. In every functional the cell is held at r²SCAN's lattice, and the host's sites and the distances between them are r²SCAN's. At each charge r²SCAN relaxed many starts in the small cell (sites, bonds made or broken, spins and random moves), and the best of those in the main cell. HSE06 then relaxed the best few at the charges that might be stable, with further starts where a carrier might settle on one atom. In the main cell the lowest states' energies add r²SCAN's change from that k-point to a 2×2×2 mesh. Charged cells have Kumagai and Oba's correction (Phys. Rev. B 89, 195205), by our own code, with the static permittivity. Band edges are the perfect crystal's in the same functional, a hybrid's from a coarse mesh plus r²SCAN's change to a fine one, and they aren't shifted to the measured gap. As a check of the size, r²SCAN's lowest structures were relaxed again in the large cell. There is no spin–orbit coupling, dispersion term or vibrational energy. Each run's spin is collinear and fixed. Open shells with no net spin were tried only on dangling bonds in a covalent crystal, or where some moments had turned over by themselves. Holes on separate anions were mostly tried only with parallel spins, so their net spin is undecided.", "known_error": "Against 60 measured levels of pairs, most of them in Si and none a deep one in an oxide, this method's HSE06 missed by 0.09 eV on average and by at most 0.42, so close levels or spins may be in the wrong order, and 14 of the 60 came out metastable or at or beyond a band's edge. Against 18 measured binding energies HSE06 missed by 0.21 eV on average and by at most 0.74, nearly always binding too strongly. Other functionals' values weren't checked against measurements. Levels in wide-gap oxides and nitrides are probably less sure, since they move with the share of exact exchange. The large cell moved about 95% of r²SCAN's levels and bindings by 0.09 eV or less, though it tends to move a layered host's further. Searching 61 defects again, with three times the random moves, found a lower state in HSE06 for 5 of them, by 0.2 to 0.5 eV, and at 7 of 183 stable charges.", "definitions": "Each charge has the lowest sites, shape and spin that were found for it, so a level may join states on unlike sites. Levels are thermodynamic. Stable charges, structures and unlabelled values are HSE06's. A level at or just beyond an edge is of a localised state, and may lie inside the real gap, above all where HSE06's is too narrow. Another functional's values are for the same charges, from its own valence band, and may lie outside its own gap. They're left out where no such state was obtained in it, or its lowest isn't counted. A state isn't counted if a carrier has over 30% of its weight spread on the far half of the atoms, so shallow, hydrogen-like levels are missing, and such a donor or acceptor shows as charged across the gap. Nor is one in which the host breaks down at an extreme charge, by joining its anions with more holes than the parts bring or by further atoms leaving their sites, though most that have a milder charge's shape do count, as do most pairs with v_O at +2. Such states weren't searched in full. A state's energy is its cell's less the perfect cell's, with its electrons exchanged at the valence band's top and no reservoir for its atoms. Its nearest atoms are in Å from its middle. An atom's moment is the spin in its share of the cell, which can be a neighbour's dangling bond's. A small v is a vacancy.", "notes_with_values_in_HSE06_unless_they_name_another_method": [], "band_gap_eV": {"HSE06": 3.14, "r2SCAN": 2.6}, "stable_charges_in_HSE06": [1, -1], "charge_transition_levels": [{"transition": "(+1/-1)", "above_valence_band_eV": {"HSE06": 0.94, "r2SCAN": 0.5, "r2SCAN_in_the_large_cell": 0.51}, "below_conduction_band_in_HSE06_eV": 2.2}], "states": [{"method": "HSE06, with r²SCAN's change to the finer mesh in its energy", "charge": 1, "stable_for_fermi_levels_eV": [0.0, 0.94], "net_spin_μB": 0, "structure": "One F lies 0.99 Å from a 4-fold site of C, with 1 C at 1.46 Å and 1 Si at 1.68 Å. Of the host's other atoms, these have drawn apart: C–Si from 1.89 to 3.07 Å.", "energy_eV": {"HSE06": -804.401}, "of_which_Kumagai_Oba_correction_eV": 0.221, "nearest_atoms": ["F 0.00 0.00 0.00", "C -0.05 0.36 1.42", "Si -0.04 0.34 -1.65", "C -0.05 -1.51 -1.77", "Si 1.57 -0.57 1.73", "Si -1.66 -0.57 1.71", "C 1.53 1.26 -1.69"], "next_state_found": {"method": "HSE06, with r²SCAN's change to the finer mesh in its energy", "higher_by_eV": {"HSE06": 0.13}, "net_spin_μB": 0, "structure": "One F lies 0.97 Å from a 4-fold site of C, with 1 C at 1.49 Å and 1 Si at 1.64 Å. Of the host's other atoms, these have drawn apart: Si–C from 1.89 to 3.02 Å."}}, {"method": "HSE06, with r²SCAN's change to the finer mesh in its energy", "charge": -1, "stable_for_fermi_levels_eV": [0.94, 3.14], "net_spin_μB": 0, "structure": "One F lies between the sites, with 3 Si at 1.86 to 1.87 Å and 6 C at 2.26 to 2.29 Å.", "energy_eV": {"HSE06": -802.522}, "of_which_Kumagai_Oba_correction_eV": 0.105, "nearest_atoms": ["F 0.00 0.00 0.00", "Si -1.52 0.87 -0.64", "Si 1.52 0.88 -0.64", "Si 0.00 -1.75 -0.64", "C -1.60 0.92 1.30", "C 0.00 -1.85 1.30", "C 1.60 0.92 1.30", "C 0.00 1.86 -1.33", "C 1.61 -0.93 -1.33", "C -1.61 -0.93 -1.33", "Si 0.00 1.78 1.88", "Si -1.54 -0.89 1.88", "Si 1.54 -0.89 1.88"], "next_state_found": {"method": "HSE06", "higher_by_eV": {"HSE06": 0.5}, "net_spin_μB": 0, "structure": "One F lies between the sites, with 4 Si at 1.87 to 1.90 Å and 6 C at 2.27 to 2.29 Å."}}], "search": {"charges_tried": [-3, -2, -1, 0, 1, 2, 3], "r2SCAN_relaxations_in_the_small_cell": 395, "r2SCAN_relaxations_in_the_main_cell": 19, "HSE06_relaxations": 4}, "host_crystal": {"lattice": "relaxed in r²SCAN", "primitive_cell_Å": ["3.0775 0.0000 0.0000", "-1.5388 2.6652 0.0000", "0.0000 0.0000 10.0765"], "atoms_Å": ["Si 0.0000 0.0000 10.0762", "Si 0.0000 0.0000 5.0380", "Si 0.0000 1.7768 2.5194", "Si 1.5388 0.8884 7.5577", "C 0.0000 0.0000 1.8885", "C 0.0000 0.0000 6.9268", "C 0.0000 1.7768 4.4143", "C 1.5388 0.8884 9.4526"], "static_permittivity_in_r2SCAN_xx_yy_zz": [9.7, 9.7, 10.4], "supercells": {"small": {"atoms": 96, "nearest_image_Å": 10.7}, "main": {"atoms": 160, "nearest_image_Å": 12.3, "matrix": [[0, 4, 0], [2, -1, -1], [-5, -2, 0]], "k_point": [0.188, 0.145, 0.25]}, "large": {"atoms": 320, "nearest_image_Å": 15.9}}}, "run_times": ["search of many r²SCAN relaxations, four at a time, in the small cell, 7 runs (97 atoms): 343 to 1,334 s each on 16 vCPUs (AMD EPYC).", "r²SCAN relaxation, in the main cell, 20 runs: 28 to 146 s each on 8 vCPUs (AMD EPYC).", "HSE06 band edges, in the primitive cell (8 atoms): 8 s on 32 vCPUs (AMD EPYC).", "r²SCAN band edges, in the primitive cell, 2 runs (8 atoms): 6 to 10 s each on 32 vCPUs (AMD EPYC).", "HSE06 relaxation, in the main cell, 5 runs: 5 to 6 s each on one H100.", "r²SCAN single point, in the main cell on 2×2×2 k-points, 9 runs: 32 to 77 s each on 16 vCPUs (AMD EPYC).", "r²SCAN single point, in the main cell, 3 runs: 19 to 36 s each on 8 vCPUs (AMD EPYC).", "r²SCAN relaxation, in the large cell: 31 s on 32 vCPUs (AMD EPYC).", "r²SCAN relaxation, in the large cell, 2 runs: 4 to 6 s each on one H100."]}